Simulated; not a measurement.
{"formula": "C2H3N", "space_group": "Cmc2_1", "property": "lattice thermal conductivity", "of": {"temperature_K": 600}, "method": {"name": "the phonons' Boltzmann equation with three-phonon, four-phonon and isotope scattering, and wave-like tunnelling between branches, on forces from r²SCAN+rVV10", "program": "The DFT code, phono3py 4.13 and FourPhonon 1.3, with our own scripts for the force constants", "known_error": "In our tests near 300 K, some in PBEsol, crystals that were too anharmonic for this method or had imaginary modes came out at 0.3 to 4 times the measured value."}, "notes": ["An element's sites are numbered in the order in which the structure lists them.", "Wavevectors q are in the reciprocal axes of the conventional cell.", "The remaining notes are on the crystal's structure and ground state.", "In a crystal of molecules, the gap in r²SCAN+rVV10 was typically 35 to 45% narrower than by G₀W₀ in our tests."], "caution": "Some of these results are doubtful; see the notes after them.", "values": {"conductivity_W_per_m_K": null}, "structure": {"cell": {"a": 5.805, "b": 5.113, "c": 7.587}, "sites": [["C", "4a", 0, 0.0627, 0], ["C", "4a", 0, 0.2761, 0.1241], ["H", "4a", 0, 0.1232, 0.5709], ["H", "8b", 0.1531, 0.0746, 0.9168], ["N", "4a", 0, 0.4468, 0.2239]], "relaxed_in": "r²SCAN+rVV10", "starting_structure": "a measured one from the Crystallography Open Database"}, "ground_state": {"method": "r²SCAN+rVV10", "program": "dft", "energy_above_hull_meV_per_atom": 229, "magnetic_order": "none"}, "notes_on_the_results": {"notes": ["The conductivity isn't settled, since the calculation gives its phonons a mean width of 79.8% of their frequencies, counting none as over 100%, which is too wide for the method, whose limit is 8%. That width may be the method's error, since the crystal has stiff bonds, with phonons up to 3104 cm⁻¹, and where such bonds swing, as in a molecular ion, this method can overstate four-phonon scattering. Without four-phonon scattering, whose calculated rates are unsure once they are so high, the mean width would be 4.2%. The fitted force constants give no imaginary phonon.", "Much of the heat would pass by tunnelling between modes, which this method overestimates in a crystal of weakly bound layers, chains or molecules. The solution itself came to 5.26 W/(m K), as a mean over directions. That and the figures below may be far off, and count as no values. In our tests, crystals that were too anharmonic mostly came out at 0.4 to 0.9 times their measured conductivities, but CuI at 4 times. The force constants were fitted to the forces in 118 randomly displaced supercells, with Born charges found by perturbation theory with r²SCAN.", "By direction, the solution came to 4.43 W/(m K) along a, 5.87 along b and 5.48 along c. The lowest isn't settled, since much of it is tunnelling between modes, which this method overestimates across weakly bound layers or chains. The middle principal value, 5.48, may be too high, since 98% of it is tunnelling between modes, which this method overestimates across weakly bound chains or molecules.", "The heat capacity is 2.72 MJ/(m³ K). In displacements as large as classical thermal motion's, the cubic forces are 25% of the harmonic ones. The strongest bonds set that figure, which says little of a loosely held atom. Over all the modes, most of which carry little heat, the phonons' widths are on average 79.8% of their frequencies, and would be 4.2% without four-phonon scattering. Four-phonon collisions make 63% of the scattering of those that carry the heat.", "Half of the heat is carried by phonons below 51 cm⁻¹, and nine tenths below 93, in a spectrum that reaches 3104 and whose widest gap runs from 1463 to 2296. Half is carried by free paths of over 1.2 nm, in modes that hold 0.64% of the heat capacity. Half is carried by phonons that are faster than 2.6 km/s, and half by those that live longer than 0.38 ps. These medians follow whichever modes still carry the heat, so more scattering can raise them.", "By frequency, 35% of the heat is carried below 40 cm⁻¹, and from there, in steps of 20 cm⁻¹, the shares are 27, 21, 10 and 5%, with 2% above 120. By branch, counted from the lowest at each wavevector, the first 6 carry 27, 33, 28, 3, 5 and 2%, and the other 30 together 2%.", "These are the 8 modes with the largest shares of the heat on this mesh of 630 wavevectors, each with its number of equivalent wavevectors, its frequency, speed and lifetime, and their joint share: branch 3 at q = (0, 0, 1/5), ×2, 36 cm⁻¹, 4.0 km/s, 1.6 ps, 5.8%; branch 3 at q = (0, 1/9, 1/5), ×4, 54 cm⁻¹, 4.3 km/s, 0.56 ps, 3.5%; branch 3 at q = (1/7, 1/9, 1/5), ×8, 61 cm⁻¹, 3.9 km/s, 0.32 ps, 3.0%; branch 3 at q = (1/7, 0, 1/5), ×4, 51 cm⁻¹, 4.0 km/s, 0.54 ps, 3.0%; branch 2 at q = (1/7, 1/9, 0), ×4, 32 cm⁻¹, 2.8 km/s, 1.0 ps, 2.7%; branch 2 at q = (0, 0, 1/5), ×2, 28 cm⁻¹, 3.1 km/s, 1.2 ps, 2.5%; branch 2 at q = (1/7, 0, 1/5), ×4, 32 cm⁻¹, 2.8 km/s, 0.84 ps, 2.4%; branch 3 at q = (1/7, 0, 0), ×2, 36 cm⁻¹, 4.2 km/s, 0.60 ps, 2.2%. The modes nearest Γ also stand for the longer waves that the mesh misses, so their shares, and those of the lowest frequencies, depend on the mesh. The four-phonon rates are sampled at random, so the lifetime and share of a mode that is scattered mostly that way can be far off.", "It would be 10% higher without four-phonon scattering, the same with one isotope of each element, and the same by relaxation times. Tunnelling between modes gives 98% of it, or 5.1 W/(m K), which is left out of the shares of the heat above. In grains of 100 nm, whose walls scatter every phonon, it is 5.26 W/(m K), or 100% as much. That includes 5.1 W/(m K) of tunnelling, which was calculated again with the walls' scattering added to the modes' widths. Of the heat in those grains, tunnelling aside, half is carried below 51 cm⁻¹ and nine tenths below 93, and the lowest three branches carry 88%. Tunnelling isn't calculated again for the mean values without four-phonon scattering and with one isotope of each element, but is held at 5.1 W/(m K).", "By the fitted force constants, the lowest optical mode at Γ is 90 cm⁻¹, moving the atoms mostly along a, with 51% of its kinetic energy on C (31% on C2 and 21% on C1) and 44% on N; and the lowest mode of the waves that double the cell, at q = (0, 0, 1/2), is 55 cm⁻¹, moving the atoms mostly along a, with 56% of its kinetic energy on C (28% on C2 and 28% on C1) and 37% on N. A mode can be low because its atoms are heavy, so these shares needn't show which atom is held most loosely.", "At 600 K its phonons are strongly damped. Heat then also shifts their frequencies, which is left out, and can change the value by a third or more. The widths and the four-phonon share may be too high, and the conductivity too low, since the crystal has stiff bonds, with phonons up to 3104 cm⁻¹, and where such bonds swing, as in a molecular ion, this method can overstate four-phonon scattering. Hydrogen's zero-point motion is large, and its effect on the force constants is left out. In our test, r²SCAN gave LiH 1.5 times its measured conductivity, and NaH 3 times a pressed pellet's.", "A separate calculation of its harmonic spectrum, by frozen waves, found no imaginary mode at its own wavevectors.", "The remaining notes are on the crystal's structure and ground state.", "Its volume ends 13% smaller and its cell's a ends 6% shorter than in the measured structure from which it began. The calculation leaves out thermal and zero-point expansion.", "Another structure of this formula, in space group P2_12_12_1, made of separate C₄H₆N₂ molecules, lies 87 meV per atom below the crystal."]}, "run_times": {"this_property": ["Drawing of randomly displaced supercells: 2 s on 4 vCPUs (AMD EPYC).", "r²SCAN+rVV10 single point, 94 runs: from 3 s (60 atoms, 2×2×2 k-mesh) to 13 s (48 atoms, 12 k-points) on 16 vCPUs, summing to 8.2 min.", "r²SCAN+rVV10 single point, 28 runs: from 8 s (36 atoms, 12 k-points) to 14 s (48 atoms, 2×2×2 k-mesh) on 4 vCPUs (Intel Xeon), summing to 5.3 min.", "r²SCAN DFPT permittivity and Born charges with their ground state (12 atoms, 96 k-points, further k-points of its own for the field's response): 9 s on 16 vCPUs (Intel Xeon).", "phono3py and FourPhonon, phonon Boltzmann transport with three-phonon scattering and randomly sampled four-phonon processes, after a fit of force constants to given forces (12 atoms, 630 three-phonon q-points): 3.3 min on 16 vCPUs (AMD EPYC).", "Together these used 3.5 vCPU-hours."]}}